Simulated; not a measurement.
{"fragment": "Mo(cyclo[CCHCHCHCHCH])", "formula": "MoC6H5", "face": "Mo(321)", "about": "Part of a network of reactions for the thermal atomic layer deposition of Mo on itself. The slab was cut from the crystal at rev-vdW-DF2's lattice (a = 3.149 Å), and is 8.2 Å thick, with its lowest 45% of atoms held. It has narrow (110) terraces, between close-packed steps. In rev-vdW-DF2's tests of this slab with Cl, CO and an adatom, a finer k-mesh than the energies' moved an energy of adsorption by up to 0.02 eV (0.9%), a wider cell (where the site was the same) by 0.010 eV (0.5%), and more held layers by 0.007 eV (0.4%), where the percentages are of those energies' mean size.", "method": "Plane-wave PAW DFT. rev-vdW-DF2 made the structures and vibrations, from starts that learned potentials proposed, and r²SCAN+rVV10, optB88-vdW and RPBE are single points on those structures. optB88-vdW is close kin to rev-vdW-DF2, so their agreement shows little, and RPBE has no dispersion, so it binds large fragments too weakly. A star marks what is adsorbed. Each fragment is alone in its cell on a clean face, where a film that grows is crowded and rough. Energies are electronic, with no zero-point energy unless they say so. The slab is Mo66, with its lowest 30 atoms held, in a cell of 1.11 nm² by 25 Å, with a dipole correction. Its k-mesh is 2×2 shifted for structures and 3×3 for energies, which are extrapolated from a Gaussian smearing of 0.2 eV. Each energy had a search for lower electronic states. rev-vdW-DF2's also tested for a magnet, and the other methods have spin only where it found one. Free molecules and solids were relaxed in rev-vdW-DF2 too, in cells and meshes of their own, and each method has one cutoff for them and the slab. Atoms count as bonded within 1.22 times the sum of their covalent radii plus 0.1 Å, and hollows of different stacking aren't told apart. Wavenumbers are with the slab held still, so by the reduced mass the stretch of a bond to one of its atoms is too low, by up to about half where that atom is much the lighter.", "search": "The learned potential PET-MAD relaxed 112 starts, which were made by docking it at random sites. It then tried 96 changes to the lowest. Another learned potential relaxed 144 more starts. DFT relaxed 4 of the proposed structures. Its state came from none of those searches' starts, but from a second search or a saddle's descent.", "known_errors": ["Against 9 binding energies of H, O and small molecules on Ru, Rh and Ir, derived from measurements, the mean absolute error was 0.33 eV (29% of the mean size) in rev-vdW-DF2, 0.49 (43%) in r²SCAN+rVV10, 0.33 (29%) in optB88-vdW and 0.29 (25%) in RPBE. In rev-vdW-DF2, all of them were too strong. RPBE's error is mostly that of NH₃ and two alkanes, which it binds too weakly or not at all. In rev-vdW-DF2, 7 differences between them of over 0.2 eV (0.61 on average) were 25% off, and 100% had the right sign. So rev-vdW-DF2 missed our pass mark (0.2 eV and 25%, with differences under 50% off and 85% right in sign). Trends between faces are barely tested. No measured case had a halogen, a precursor or a large ligand, or was on Mo or a compound.", "In all 26 whole reactions that were checked against tabulated enthalpies (of metal halides, carbonyls and RuO₄), all four methods put the way from the gaseous precursor to the film too far uphill, by a mean 1.6 to 1.9 eV a molecule (47% to 57% of the mean size). Their spread doesn't show this error, and how it's shared among the steps is unknown.", "A random 75 early fragments were searched again, about three times as hard and from another seed. In rev-vdW-DF2 that found a state over 0.1 eV lower (3% of a mean formation energy) in 6 of them, by at most 0.8 eV. The larger ones among them had had about 50 to 65 starts on PET-MAD, where later ones have 112."], "first_starts_that_became_something_else_on_PET-MAD": {"MoH(cyclo[CCCHCHCHCH])*": 4, "Mo(cyclo[CCCHCHCHCH])* + H*": 4}, "formation_energy_eV": {"reaction": "Mo(solid) + 6 CH4(g) → Mo(cyclo[CCHCHCHCHCH])* + 9.5 H2(g)", "rev-vdW-DF2": 4.68, "r²SCAN+rVV10": 5.32, "optB88-vdW": 4.78, "RPBE": 6.82, "range": "2.14 eV, 40% of their mean size (0.64 eV without RPBE)", "signs": "agree"}, "in_rev-vdW-DF2": {"bonded": "Mo to 6 Mo; C to 1 Mo (×3); C to 2 Mo (×3)", "bonds_to_the_slab_Å": {"Mo1–Mo(s)": [2.44, 2.55, 2.8, 2.91, 3.1, 3.13], "C2–Mo(s)": [2.17], "C3–Mo(s)": [2.52, 2.56], "C5–Mo(s)": [2.36], "C7–Mo(s)": [2.46, 2.55], "C9–Mo(s)": [2.2], "C11–Mo(s)": [2.52, 2.56]}, "own_bonds_Å": {"Mo1–C2": 2.2, "C2–C3": 1.47, "C3–C5": 1.45, "C5–C7": 1.47, "C7–C9": 1.45, "C2–C11": 1.47, "C9–C11": 1.45}, "bader_charge_e": -1.11, "bader_charges_e": {"Mo1": 0.24, "C2": -0.46, "C3": -0.19, "C5": -0.19, "C7": -0.24, "C9": -0.19, "C11": -0.22}, "work_function_eV": {"clean": 4.45, "with_it": 4.08}, "d_band_centre_of_the_bonded_atoms_when_clean_eV": -0.19, "largest_move_of_a_slab_atom_Å": 0.12, "wavenumbers_cm-1": "97 105 129 196 203 216 243 256 288 429 507 549 565 622 682 721 794 820 838 851 911 932 971 1070 1082 1178 1237 1293 1304 1336 1355 2829 2975 3005 3050 3064", "poses_and_their_eV_above_it_on_the_structures_mesh": [["Mo to 6 Mo; C to 1 Mo (×3); C to 2 Mo (×3)", 0.0], ["Mo to 6 Mo; C to 3 Mo (×2); C to 1 Mo (×2); H to 1 Mo", 0.16], ["Mo to 6 Mo; C to 2 Mo; C to 1 Mo", 0.41], ["Mo to 6 Mo; C to 3 Mo; C to 2 Mo; C to 1 Mo (×4)", 0.43]], "structure_Å": "Mo1 0.00 0.00 0.76; C2 -0.26 2.06 1.48; C3 -1.50 2.84 1.35; H4 -2.44 2.27 1.38; C5 -1.62 4.26 1.64; H6 -2.57 4.59 2.06; C7 -0.41 5.01 1.99; H8 -0.54 5.92 2.60; C9 0.82 4.28 2.19; H10 1.62 4.71 2.80; C11 0.92 2.91 1.74; H12 1.84 2.38 2.05; Mo(s) -0.91 0.01 -1.50; Mo(s) 1.12 -1.94 -1.42; Mo(s) 2.04 0.47 -0.69; Mo(s) 0.07 2.42 -0.63; Mo(s) -2.89 -0.86 0.03; Mo(s) -0.89 -2.68 0.04; Mo(s) -1.86 4.26 -0.71; Mo(s) -0.92 6.63 0.09; Mo(s) 1.10 4.79 0.06"}, "notes_on_the_results": {"doubts": ["It has a ring that lies on the slab, and holds its Mo by only one carbon, so it's well on the way to splitting."]}, "run_times": ["a search for a fragment's poses with the learned potential PET-MAD (78 atoms): 725 s on 16 vCPUs (Intel Xeon).", "relaxations with a learned potential, and not DFT (78 atoms): 42 s on one shared H100.", "rev-vdW-DF2 relaxation of a slab, 5 runs (66 to 78 atoms): 29 to 218 s each on 16 vCPUs (AMD EPYC, Intel Xeon).", "rev-vdW-DF2 single point on a slab, with a search for lower electronic states, 3 runs (66 to 78 atoms): 16 to 355 s each on 16 vCPUs (AMD EPYC).", "r²SCAN+rVV10 single point on a slab, with a search for lower electronic states, 2 runs (66 to 78 atoms): 117 to 251 s each on 16 vCPUs (AMD EPYC, Intel Xeon).", "optB88-vdW single point on a slab, with a search for lower electronic states, 2 runs (66 to 78 atoms): 36 to 72 s each on 16 vCPUs (AMD EPYC).", "RPBE single point on a slab, with a search for lower electronic states, 2 runs (66 to 78 atoms): 34 to 43 s each on 16 vCPUs (AMD EPYC).", "rev-vdW-DF2 force constants of an adsorbate by finite differences in the DFT code, 2 runs (78 atoms): 543 to 728 s each on 16 vCPUs (AMD EPYC, Intel Xeon)."]}